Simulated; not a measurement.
{"formula": "YCr(PO4)2", "space_group": "P-3m1", "property": "Bader charges", "method": {"name": "r²SCAN+U (U = 1 eV on Cr), with Bader's analysis of the density", "program": "our DFT code", "known_error": "In our tests on over 100 crystals, our DFT code's and VASP's mean charges of an element differed by 0.01 e in the median, and by about 0.3 e at most, in perchlorates, where our DFT code's match a calculation with all the electrons."}, "notes": ["A Bader charge is not an oxidation state: in a salt it's usually smaller, and in an alloy it also counts how the atoms share the space.", "Our own script averages the atoms' charges, and gives any maximum of the density on a bond between two like atoms of a non-metal or metalloid to those atoms.", "The remaining notes are on the crystal's structure and ground state.", "In our tests on oxides, the gap in r²SCAN with a U missed measured ones by 0.5 eV on average, and was about as often too wide as too narrow.", "r²SCAN+U can choose the wrong magnetic order, or give one to a crystal that really has none."], "values": {"mean_charges_e": {"Y": 2.36, "Cr": 2.02, "P": 3.91, "O": -1.52}, "mean_basin_volumes_Å3": {"Y": 12.9, "Cr": 7.7, "P": 2.6, "O": 14.4}}, "structure": {"cell": {"a": 5.059, "c": 6.425}, "sites": [["Y", "1a", 0, 0, 0], ["Cr", "1b", 0, 0, 0.5], ["P", "2d", "1/3", "2/3", 0.2234], ["O", "2d", "1/3", "2/3", 0.9874], ["O", "6i", 0.1669, 0.8331, 0.2977]], "relaxed_in": "r²SCAN+U (U = 1 eV on Cr)", "starting_structure": "a calculated one from the Alexandria database"}, "ground_state": {"method": "r²SCAN+U", "program": "our DFT code", "energy_above_hull_meV_per_atom": 101, "magnetic_order": "antiferromagnetic"}, "run_times": {"this_property": ["Our DFT code, r²SCAN+U single point with Bader charges (24 atoms, 144 k-points, spin-polarised): 26 s on 16 vCPUs (AMD EPYC)."]}}